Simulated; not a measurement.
{"subject": "a clean grain boundary", "material": "Ir (fcc)", "boundary": "Σ85 (760)[001] symmetric tilt boundary", "method": "Plane-wave PAW DFT in our DFT code, at 0 K, without vibrations or spin–orbit coupling. The cell is a periodic bicrystal of 142 atoms, with two equivalent boundaries about 15 Å apart. r²SCAN relaxed its atoms (to 0.01 eV/Å, from a shaken start in place of the program's test for saddles) and its third vector, with the other two held at r²SCAN's bulk lattice. The boundary's energy is the bicrystal's excess over the perfect crystal, on the same k-points in the plane. The work of separation is the energy to part one boundary into two faces in the same repeat, so it has no plastic work and no larger reconstruction. The faces are as the cut leaves them, and may keep part of the boundary. r²SCAN relaxed the faces on a coarser mesh, and their energy is on the bicrystal's. The values in PBEsol and RPBE are single points on r²SCAN's structures, scaled evenly to each method's own bulk volume. The bicrystal's mesh has 48 k-points, a Gaussian smearing of 0.15 eV is extrapolated to none, and the smooth cutoff's middle is 570 eV in r²SCAN, 450 eV in PBEsol and 450 eV in RPBE. The search for lower electronic states was on for these energies.", "search": "Potentials only proposed the structures. 10,118 trials, many with annealing, varied the grains' slide and the boundary's number of atoms, in one coincidence cell alone. Most ran on the learned potential NEP89, and the learned potential PET-MAD ranked the best. The first two searches, which were independent, ended on the same energy. r²SCAN relaxed 3 candidates, and this is the lowest that ended soundly, or the simplest within 0.003 J/m² plus 0.7% of it. The cut is the weakest that the potential found among 99 flat and wavy ones, with the two weakest compared in r²SCAN.", "lab_check": "This sort missed its lab check, of clean boundaries in metals. The median of three of our higher-energy boundaries stood for a polycrystal. The energies were measured hot, and ours are at 0 K. Works of separation are unchecked.", "our_tests": "These are of samples from all our crystals. Of 62 boundaries searched again, about three times as long and from other seeds, 4 fell by 3 to 5% in energy and no other by over 1%. In 30, grains 1.7 times as thick changed the energy by 1.3% on average (at most 6.5%), and the excess volume by 0.03 Å (10% of its mean). Relaxing 13 again, with no symmetry and the program's own tolerances and test for saddles, left 12 within 0.5%, while one grain of the other transformed. On six, VASP's r²SCAN was within 3% of our DFT code's in the work of separation, and in the energy within 4%, or 0.003 J/m² for a twin of 0.02.", "doubts": ["Some of these results are doubtful; see the notes after them."], "geometry": {"relation": "The upper grain is the lower one turned by 180° about the boundary's normal.", "disorientation_deg": 8.8, "lower_grain's_directions": {"x": "[001]", "y": "[6-70]"}, "r²SCAN_lattice_constants_A": [3.845, 3.845, 3.845], "in_series": ["symmetric tilt about [001], at 81.2° (the tilt angle, which is 0° on (100))"]}, "boundary_energy_J_m2": {"r²SCAN": 1.464, "PBEsol": 1.524, "RPBE": 1.322}, "work_of_separation_J_m2": {"r²SCAN": 5.15, "PBEsol": 5.52, "RPBE": 4.24}, "agreement": "The methods agree on the sign of the boundary's energy, and span 14% of r²SCAN's value. The methods agree on the sign of the work of separation, and span 25% of r²SCAN's value.", "r²SCAN_plain_faces": {"about": "r²SCAN relaxed the perfect crystal's slab, 14 Å thick or more and in its smallest repeat, at the flat cut on this plane that the potential found weakest. Where the grains' planes differ, it's the mean of their two slabs. The work to those faces is the work of that cleaving less the boundary's energy.", "work_of_cleaving_the_perfect_crystal_J_m2": 6.44, "work_of_separation_to_those_faces_J_m2": 4.97}, "r²SCAN_form": {"about": "A bond joins atoms within 3.28 Å. An atom is disturbed if its nearest shells, of twelve or more atoms, lie, as a root mean square, over a tenth of the shortest bond from their places in either grain. A hole's radius is the distance from its middle to the nearest nucleus. Counts are for one boundary.", "excess_volume_A3_per_A2": 0.18, "repeat_in_coincidence_cells": 1, "repeat's_area_A2": 68.2, "the_boundary's_plane_is": "no mirror or glide plane", "disturbed_atoms_per_nm2": 13.2, "net_bonds_missing_per_nm2": 8.8, "bonds_cut_in_separation_per_nm2": 54.3, "shortest_distances_A": {"bicrystal": {"Ir–Ir": 2.49}, "bulk": {"Ir–Ir": 2.72}}, "roomiest_hole's_radius_A": {"bicrystal": 2.05, "bulk": 1.92}}, "r²SCAN_sites": {"about": "The 12 most disturbed of the boundary's unlike sites, and then the bulk's.", "columns": ["element", "height_over_the_boundary_A", "in_each_repeat", "bonds", "shortest_bond_A", "mean_bond_A", "voronoi_volume_A3", "bader_charge_e"], "rows": [["Ir", -0.58, 1, 10, 2.49, 2.65, 14.0, -0.04], ["Ir", -0.91, 1, 9, 2.51, 2.77, 16.5, -0.04], ["Ir", 1.91, 1, 10, 2.49, 2.61, 13.8, -0.02], ["Ir", 1.01, 1, 12, 2.7, 2.87, 16.9, 0.02], ["Ir", 0.67, 1, 11, 2.57, 2.66, 14.0, 0.01], ["Ir", 2.71, 1, 11, 2.6, 2.73, 15.1, 0.01], ["Ir", -3.13, 1, 10, 2.55, 2.64, 14.1, -0.01], ["Ir", -2.49, 1, 11, 2.7, 2.77, 15.5, -0.01], ["Ir", -0.72, 1, 12, 2.51, 2.84, 16.0, 0.0], ["Ir", -1.9, 1, 12, 2.57, 2.71, 14.0, 0.0], ["Ir", -4.02, 1, 12, 2.62, 2.76, 14.7, 0.0], ["Ir", 0.73, 1, 12, 2.73, 2.79, 15.3, -0.01], ["Ir", "bulk", null, 12, 2.72, 2.72, 14.2, 0.0]]}, "r²SCAN_other_forms": [{"repeat_in_coincidence_cells": 1, "boundary_energy_J_m2": 1.526, "excess_volume_A3_per_A2": 0.18}, {"repeat_in_coincidence_cells": 1, "boundary_energy_J_m2": 1.539, "excess_volume_A3_per_A2": 0.27}], "r²SCAN_structure": {"about": "The relaxed bicrystal, in Cartesian Å. One boundary lies at z = 14.98, and the other at about 0.", "cell": [[3.845, 0.0, 0.0], [1.922, 17.724, 0.0], [0.0, 0.0, 29.963]], "atoms": ["Ir 2.88 12.05 0.67", "Ir 2.88 14.74 0.70", "Ir 2.88 17.43 0.71", "Ir 0.96 2.46 0.71", "Ir 0.96 5.25 0.73", "Ir 0.96 8.18 1.01", "Ir 4.81 10.73 1.91", "Ir 4.81 13.37 2.01", "Ir 4.81 16.06 2.05", "Ir 2.88 1.05 2.07", "Ir 2.88 3.80 2.10", "Ir 2.88 6.56 2.23", "Ir 2.88 9.17 2.71", "Ir 2.88 11.92 3.27", "Ir 2.88 14.64 3.39", "Ir 2.88 17.34 3.42", "Ir 0.96 2.34 3.45", "Ir 0.96 5.08 3.54", "Ir 0.96 7.76 3.88", "Ir 4.81 10.46 4.45", "Ir 4.81 13.19 4.67", "Ir 4.81 15.90 4.76", "Ir 2.88 0.89 4.80", "Ir 2.88 3.61 4.86", "Ir 2.88 6.31 5.07", "Ir 2.88 9.00 5.49", "Ir 2.88 11.72 5.90", "Ir 2.88 14.45 6.08", "Ir 2.88 17.16 6.14", "Ir 0.96 2.15 6.19", "Ir 0.96 4.85 6.32", "Ir 0.96 7.55 6.59", "Ir 4.81 10.28 7.09", "Ir 4.81 12.98 7.35", "Ir 4.81 15.69 7.48", "Ir 2.88 0.68 7.53", "Ir 2.88 3.39 7.60", "Ir 2.88 6.10 7.79", "Ir 2.88 8.82 8.19", "Ir 2.88 11.53 8.59", "Ir 2.88 14.23 8.79", "Ir 2.88 16.94 8.87", "Ir 0.96 1.94 8.92", "Ir 0.96 4.65 9.03", "Ir 0.96 7.36 9.26", "Ir 4.81 10.07 9.78", "Ir 4.81 12.77 10.09", "Ir 4.81 15.49 10.21", "Ir 2.88 0.48 10.25", "Ir 2.88 3.19 10.30", "Ir 2.88 5.92 10.46", "Ir 2.88 8.65 10.96", "Ir 2.88 11.31 11.36", "Ir 2.88 14.02 11.55", "Ir 2.88 16.75 11.60", "Ir 0.96 1.74 11.62", "Ir 0.96 4.45 11.70", "Ir 0.96 7.12 11.85", "Ir 4.81 9.79 12.49", "Ir 4.81 12.55 12.90", "Ir 4.81 15.32 12.95", "Ir 2.88 0.33 12.97", "Ir 2.88 3.04 12.99", "Ir 2.88 5.77 13.08", "Ir 2.88 8.69 14.07", "Ir 2.88 11.19 14.26", "Ir 2.88 13.91 14.32", "Ir 2.88 16.66 14.32", "Ir 0.96 1.65 14.33", "Ir 0.96 4.34 14.34", "Ir 0.96 7.04 14.40", "Ir 2.88 5.68 15.65", "Ir 2.88 2.99 15.68", "Ir 2.88 0.29 15.69", "Ir 4.81 15.27 15.69", "Ir 4.81 12.48 15.71", "Ir 4.81 9.54 16.00", "Ir 0.96 6.99 16.89", "Ir 0.96 4.35 17.00", "Ir 0.96 1.66 17.04", "Ir 2.88 16.67 17.05", "Ir 2.88 13.92 17.08", "Ir 2.88 11.17 17.21", "Ir 2.88 8.56 17.69", "Ir 2.88 5.80 18.25", "Ir 2.88 3.08 18.37", "Ir 2.88 0.38 18.41", "Ir 4.81 15.38 18.43", "Ir 4.81 12.64 18.52", "Ir 4.81 9.97 18.86", "Ir 0.96 7.26 19.43", "Ir 0.96 4.54 19.65", "Ir 0.96 1.82 19.75", "Ir 2.88 16.83 19.78", "Ir 2.88 14.11 19.84", "Ir 2.88 11.42 20.06", "Ir 2.88 8.73 20.47", "Ir 2.88 6.00 20.88", "Ir 2.88 3.27 21.06", "Ir 2.88 0.57 21.13", "Ir 4.81 15.58 21.17", "Ir 4.81 12.87 21.30", "Ir 4.81 10.18 21.57", "Ir 0.96 7.45 22.07", "Ir 0.96 4.74 22.33", "Ir 0.96 2.03 22.46", "Ir 2.88 17.04 22.51", "Ir 2.88 14.34 22.58", "Ir 2.88 11.62 22.77", "Ir 2.88 8.90 23.18", "Ir 2.88 6.20 23.57", "Ir 2.88 3.49 23.77", "Ir 2.88 0.78 23.85", "Ir 4.81 15.79 23.90", "Ir 4.81 13.07 24.01", "Ir 4.81 10.37 24.24", "Ir 0.96 7.65 24.76", "Ir 0.96 4.95 25.07", "Ir 0.96 2.24 25.19", "Ir 2.88 17.24 25.23", "Ir 2.88 14.54 25.28", "Ir 2.88 11.80 25.44", "Ir 2.88 9.07 25.94", "Ir 2.88 6.42 26.34", "Ir 2.88 3.71 26.53", "Ir 2.88 0.97 26.58", "Ir 4.81 15.98 26.61", "Ir 4.81 13.27 26.68", "Ir 4.81 10.61 26.83", "Ir 0.96 7.93 27.47", "Ir 0.96 5.17 27.88", "Ir 0.96 2.41 27.93", "Ir 2.88 17.39 27.95", "Ir 2.88 14.69 27.97", "Ir 2.88 11.96 28.06", "Ir 2.88 9.03 29.05", "Ir 2.88 6.53 29.24", "Ir 2.88 3.82 29.30", "Ir 2.88 1.06 29.31", "Ir 4.81 16.07 29.31", "Ir 4.81 13.38 29.33", "Ir 4.81 10.68 29.38"]}, "notes_on_the_results": {"doubts": ["Few or none of the search's random starts led straight to this form, so a lower one may well exist.", "With all its atoms free, the cleaved cell's thin grains or its second boundary changed, and r²SCAN's work of separation was 5.05 J/m². So the half of it around that boundary was held, which can leave the work a few per cent high.", "On the final mesh the cleaved cell has a force of 0.7 eV/Å left, counting its held atoms.", "The grains are distorted even in their middles (an atom's neighbours lie up to 0.15 Å from their places), so the two boundaries interact. ", "Its other forms may differ from it only in their grains' thickness.", "In r²SCAN the cleaved cell is spin-polarised."]}, "run_times": ["search for the boundary's low forms, on the learned potential NEP89 (in LAMMPS) and the learned potential PET-MAD, 4 runs: 1,425 to 1,903 s each on 16 vCPUs (AMD EPYC).", "r²SCAN relaxation of the bulk, in our DFT code (1 atoms): 14 s on 16 vCPUs (AMD EPYC).", "r²SCAN relaxation of one form of the boundary, with single points of it and of the perfect crystal, in our DFT code, 3 runs (138 to 144 atoms): 419 to 656 s each on 32 vCPUs (AMD EPYC, Intel Xeon).", "r²SCAN single points of the bicrystal and the perfect crystal, in our DFT code (142 atoms): 3,097 s on 32 vCPUs (AMD EPYC).", "search for the weakest cut, on the learned potential PET-MAD, 2 runs (142 atoms): 209 to 279 s each on 16 vCPUs (AMD EPYC).", "r²SCAN relaxation and single point of the cleaved cell, in our DFT code, 2 runs (142 atoms): 4,551 to 35,297 s each on 32 vCPUs (AMD EPYC, Intel Xeon).", "r²SCAN relaxation and single point of the cleaved cell, in our DFT code, 3 runs (68 to 142 atoms): 150 to 793 s each on one H100.", "PBEsol relaxation of the bulk, in our DFT code (1 atoms): 16 s on 16 vCPUs (AMD EPYC).", "PBEsol single points of the bicrystal and the perfect crystal, in our DFT code (142 atoms): 64 s on one H100.", "PBEsol single point of the cleaved cell, in our DFT code (142 atoms): 70 s on one H100.", "RPBE relaxation of the bulk, in our DFT code (1 atoms): 12 s on 16 vCPUs (AMD EPYC).", "RPBE single points of the bicrystal and the perfect crystal, in our DFT code (142 atoms): 71 s on one H100.", "RPBE single point of the cleaved cell, in our DFT code (142 atoms): 86 s on one H100.", "r²SCAN single points of the bicrystal and the perfect crystal, in our DFT code, 2 runs (138 to 144 atoms): 185 to 207 s each on one H100.", "search for the perfect crystal's weakest flat cut, on the learned potential PET-MAD (68 atoms): 27 s on 8 vCPUs (Intel Xeon)."]}